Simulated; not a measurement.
{"formula": "SrDy2O4", "space_group": "Pnma", "property": "elastic stiffness", "method": {"name": "r²SCAN, from the stresses under strains of about 1% with the atoms relaxed, at 0 K", "program": "our DFT code", "known_error": "In our tests of r²SCAN on semiconductors and insulators without moments, the bulk modulus was typically 6% from the measured one (167 crystals), and the shear modulus 4%, mostly too high (57)."}, "notes": ["The constants are the independent ones, in Voigt's notation, with x along a and y in the plane of a and b.", "The first three moduli are a polycrystal's, as Hill's means of Reuss's and Voigt's bounds, and they give the sound speeds and the Debye temperature. The hydrostatic bulk modulus is a single crystal's, in the limit of zero pressure. The minimum conductivity is Cahill's estimate of what vibrations alone would carry in the same solid fully disordered, at high temperature, and isn't the crystal's.", "An elastically stable crystal can still have unstable vibrations.", "With 4f held in the core, any softening from those electrons' order or their response to a strain is left out. In our tests on 19 such crystals of trivalent lanthanides, eight of them elements, the bulk modulus was typically 4% from the measured one.", "The remaining notes are on the crystal's structure and ground state.", "Dy is calculated as trivalent, with its 4f electrons held in the core, so their moment and levels are left out. Its PAW file is pslibrary's, regenerated with an added f projector that was set by agreement with VASP.", "The gap in r²SCAN is usually too narrow, but the 4f levels that are left out, above all Pr's and Tb's, can really lie inside a wide gap, and make the real one narrower still."], "structure": {"cell": {"a": 10.054, "b": 3.409, "c": 11.91}, "sites": [["Sr", "4c", 0.2479, 0.25, 0.1496], ["Dy", "4c", 0.0765, 0.25, 0.8892], ["Dy", "4c", 0.0782, 0.25, 0.3883], ["O", "4c", 0.0739, 0.25, 0.5778], ["O", "4c", 0.2879, 0.25, 0.8247], ["O", "4c", 0.3738, 0.25, 0.5195], ["O", "4c", 0.4861, 0.25, 0.2836]], "relaxed_in": "r²SCAN", "starting_structure": "a calculated one from the Materials Project"}, "values": {"bulk_modulus_GPa": 122, "shear_modulus_GPa": 69.3, "young_modulus_GPa": 175, "poisson_ratio": 0.26, "elastically_stable": true, "elastic_constants_GPa": {"C11": 169, "C12": 75.6, "C13": 59.7, "C22": 286, "C23": 91.3, "C33": 232, "C44": 74.3, "C55": 62.3, "C66": 61.3}, "density_g_per_cm3": 7.76, "hydrostatic_bulk_modulus_GPa": 118, "bulk_modulus_bounds_GPa": [118, 127], "shear_modulus_bounds_GPa": [68.4, 70.2], "universal_anisotropy_index": 0.21, "bulk_over_shear_modulus": 1.77, "young_moduli_along_x_y_z_GPa": [142, 232, 194], "linear_compressibilities_along_x_y_z_per_TPa": [4.32, 1.52, 2.6], "longitudinal_sound_speed_km_per_s": 5.26, "transverse_sound_speed_km_per_s": 2.99, "mean_sound_speed_km_per_s": 3.32, "debye_temperature_K": 405, "minimum_lattice_thermal_conductivity_W_per_m_K": 1.0}, "ground_state": {"method": "r²SCAN", "program": "our DFT code", "energy_above_hull_meV_per_atom": 0, "magnetic_order_without_4f_moments": "none"}, "run_times": {"this_property": ["Our DFT code, r²SCAN relaxation in a fixed cell for the elastic constants, 4 runs (28 atoms, 60 k-points, 5 steps): 4 s each on one H100 GPU, summing to 16 s.", "Our DFT code, r²SCAN relaxation in a fixed cell for the elastic constants, 2 runs (28 atoms, 60 k-points, 5 steps): 22 to 30 s each on 16 vCPUs (AMD EPYC).", "Our DFT code, r²SCAN relaxation in a fixed cell for the elastic constants (28 atoms, 60 k-points, 3 steps): 33 s on 4 vCPUs (Intel Xeon 6975P-C).", "Together these used 16 vCPU-minutes and 16 s of an H100."]}}